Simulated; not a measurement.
{"formula": "CsPdH", "space_group": "Cmcm", "property": "relaxed structure and formation energy", "method": {"name": "r²SCAN+rVV10", "program": "dft"}, "notes": ["A learned potential took the relaxation's first steps, and DFT finished it. No distortion of lower symmetry was looked for, except any that an order of spins or orbitals brings, so the crystal may be unstable against one.", "The hull is built from a list of measured and predicted phases of these elements, in the same method. Most of those were relaxed by a learned potential and then loosely by DFT, which in a few left the potential's cell as it was.", "In our tests the cohesive energies of 22 transition metals missed by 0.4 eV per atom on average, and a compound carries its elements' errors in proportion.", "The formation energy leaves out zero-point energy, which matters with so much hydrogen.", "The formation energy is relative to bcc Cs, fcc Pd (ferromagnetic in r²SCAN+rVV10, unlike the real metal; the moments lower that metal by about 10 meV per Pd atom) and H₂ molecules.", "The gap in r²SCAN+rVV10 is typically 20 to 30% too narrow, by our tests."], "structure": {"cell": {"a": 6.077, "b": 9.229, "c": 5.451}, "sites": [["Cs", "4c", 0, 0.331, 0.25], ["Pd", "4a", 0, 0, 0], ["H", "4c", 0, 0.8838, 0.25]], "relaxed_in": "r²SCAN+rVV10", "before_relaxation": {"source": "a calculated one from the Alexandria database", "space_group": "Cmcm", "cell": {"a": 6.148, "b": 9.569, "c": 5.569}, "sites": [["Cs", "4c", 0, 0.3272, 0.25], ["Pd", "4a", 0, 0, 0], ["H", "4c", 0, 0.8896, 0.25]]}}, "values": {"formation_energy_eV_per_atom": -0.281, "energy_above_hull_meV_per_atom": 0, "cohesive_energy_eV_per_atom": 2.8, "band_gap_eV": 1.39, "gap_is_direct": true, "least_direct_gap_eV": 1.39, "density_g_per_cm3": 5.22, "volume_Å3_per_atom": 25.47, "magnetic_order": "none", "dimensions_of_bonding": 3, "is_polar": false, "nearest_neighbours_Å": {"Pd–H": 1.73, "Cs–H": 3.08}, "neighbours": {"Cs": "4 H (2 at 3.08 and 2 at 3.37 Å) and 6 Pd (2 at 3.35 and 4 at 3.68 Å)", "Pd": "2 H at 1.73 Å (180° apart), 2 Pd at 2.73 Å (Pd–Pd–Pd 180°) and 6 Cs (2 at 3.35 and 4 at 3.68 Å)", "H": "2 Pd at 1.73 Å (104° apart) and 4 Cs (2 at 3.08 and 2 at 3.37 Å) [HPd₂Cs₄ octahedron, uneven bonds, angles 74 to 108°]"}, "lowest_mixture_of_other_formulas": [{"formula": "Cs2PdH2", "space_group": "I4/mmm", "share_of_atoms": 0.833, "formation_energy_eV_per_atom": -0.317, "structure_is_by_analogy": true}, {"formula": "Pd", "share_of_atoms": 0.167}], "energy_above_that_mixture_meV_per_atom": -16}, "notes_on_the_results": {"notes": ["Learned potentials relaxed some other structures of this formula and put them higher, and DFT didn't calculate them. The nearest is in space group Pmmm, and is estimated to lie about 145 meV per atom higher.", "The relaxed crystal is itself among the listed phases, one from Alexandria.", "No moments survive from a start with parallel spins.", "The band gap is direct, at the zone-boundary point k = (0.5, 0.5, 0). The valence bands are as high at Γ, to within 0.01 eV. Here k is in the reciprocal axes of the conventional cell."], "on_the_method": {"known_error": "On compounds with a large volume per atom in our tests, it missed measured formation enthalpies by 0.06 eV per atom and volumes by 1.7% on average. Its competing phases and elements may have used any of our builds. Put on one zero, their energies agreed within 0.13 meV per atom in nine of ten, but about one magnetic run in fifty ended in another state."}}, "run_times": {"relaxation_and_ground_state": ["The learned potential PET-MAD, first guess at the structure, which DFT may not use (6 atoms): 15 s on 4 vCPUs (Intel Xeon).", "r²SCAN+rVV10 single point, 2 runs (6 atoms): 4 s (240 k-points) and 5 s (72 k-points, spin-polarised) on 4 vCPUs (AMD EPYC).", "r²SCAN+rVV10 relaxation (6 atoms, 72 k-points, 7 steps): 6 s on 4 vCPUs (AMD EPYC).", "r²SCAN+rVV10 single point with band energies, 2 runs (6 atoms, 72 k-points): 4 s (bands at 38 k-points) and 5 s (bands at 85 k-points) on 4 vCPUs (AMD EPYC).", "Together these used 2.6 vCPU-minutes."]}}